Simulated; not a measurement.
{"material": "Hf₂Ni on AlN(000-1)", "family": "contacts to nitride semiconductors", "design": {"semiconductor": "AlN", "face": "(000-1)", "contact": "Hf2Ni"}, "name": "Hf₂Ni on AlN(000-1)", "semiconductor": "AlN", "semiconductor_face": "(000-1)", "contact": "Hf2Ni", "contact_structure": "relaxed from COD 1524523", "contact_space_group": "I4/mcm", "spin": "none, so any magnetic order is left out", "terminating_element": null, "segregated_element": null, "method": "Periodic cells of alternating semiconductor and contact, each with two interfaces and its own orientation of the contact, which takes the strain. The learned potential PET-MAD chose each cell's endings and arrangement. Our DFT code then relaxed all but the semiconductor's middle in r²SCAN (PAW, 480 eV). A barrier joins r²SCAN's Fermi level to the bulk's HSE06 band edges through the electrostatic potential in that middle, with spin–orbit coupling in the valence edge. It is the named face's, and the interface energy is the mean of that face's and the opposite one's. The interface energy is against the bulk semiconductor and the strained contact, whose strain energy is the learned potential's, at the chemical potentials given, which are in the middle of any range that is left free, and against the pure element for any added atoms. That with no reservoir has each cell at the potentials that favour it least, of those that the two crystals allow. A relaxation has settled once its forces are under 0.12 eV/Å and the next step promises under 0.03 eV, or once they are under 0.35 eV/Å and two steps have gained under 0.03 eV.", "check_against_measurements": {"summary": "This method failed its comparison with measurements on such contacts. Against published electron barriers of 13 contacts on GaN and AlN, it was 1.16 eV off (root mean square), though studies of n-type and p-type layers differ by more than that among themselves. Within one study, the difference between two contacts was 1.00 eV off, which is worse than the 0.42 eV of predicting none. AlGaN₂, BN, most compounds and interface energies are unchecked. That comparison came before the search was made to favour stoichiometric faces, and a rerun of most of its cases was still worse than predicting none. The calculated gaps of GaN and AlN are 3.15 and 5.61 eV, against a measured 3.43 (Liu et al., MRS Proceedings) and 6.02 (Physical Review B 82, 075208, 2010). So these values are this method's, and aren't known to be a real contact's.", "properties": {}}, "notes": ["on this polar face the barrier is rough, as the potential's slope in the semiconductor's middle is followed in a straight line to the face", "every interface is clean and at 0 K; the search lets the outer 3 to 4 Å of each crystal mix, which for a reactive metal can take up most or all of the contact, as that may be only 11 Å thick", "the search is short and can miss the lowest arrangement, and the barriers have no image lowering or band bending", "the k-mesh is shifted to leave out the zone's centre, so states at a band's very edge aren't sampled; a negative barrier means that the Fermi level lies in the band, and its size is rough", "VASP supplied the band edges' small steps from the k-mesh to the true extrema, and the spin–orbit shift", "in choosing the cells, any more or less N than a stoichiometric face has was priced at whichever end of the semiconductor's range of chemical potentials favours it least", "the search could add or remove outer atoms, so the element that meets the contact needn't be the one that usually ends this face"], "electron_barrier_eV": 0.99, "hole_barrier_eV": 4.62, "hse06_band_gap_eV": 5.61, "interface_energy_J_per_m2": 1.54, "interface_energy_with_no_reservoir_J_per_m2": 1.66, "values_are": "means over the cells", "cells_without_a_result": 0, "barrier_standard_error_eV": 0.42, "barrier_standard_error_is": "from these cells' scatter", "chemical_potentials_against_the_elements_eV": {"Al": -1.63, "N": -1.63, "Hf": -0.24, "Ni": -0.48}, "cells": [{"contact_face": "(110)", "contact_strains_percent": [3.4, 2.8], "area_angstrom2": 25.1, "formula": "Al27Hf10N27Ni5", "electron_barrier_eV": 1.4, "hole_barrier_eV": 4.2, "interface_energy_J_per_m2": 1.43, "rough_electron_barrier_at_the_opposite_face_eV": 2.5, "k_mesh": [6, 6, 1], "largest_force_eV_per_angstrom": 0.046, "relaxation_settled": true, "thickest_mixed_layer_angstrom": 0.0, "contact_atoms": 15, "contact_atoms_over_3.6_angstrom_from_the_semiconductors": 10, "structure_from_the_learned_potential": {"lattice_angstrom": [[4.659, 2.69, 0.0], [-4.659, 2.69, 0.0], [1.599, 0.9, 33.417]], "species": ["Hf", "Hf", "Hf", "Ni", "Al", "Al", "Al", "N", "N", "N", "Al", "Al", "Al", "N", "N", "N", "Al", "Al", "Al", "N", "N", "N", "Al", "Al", "Al", "N", "N", "N", "Al", "Al", "Al", "N", "N", "N", "Al", "Al", "Al", "N", "N", "N", "Al", "Al", "Al", "N", "N", "N", "Al", "Al", "Al", "N", "N", "N", "Al", "Al", "Al", "N", "N", "N", "Hf", "Hf", "Hf", "Ni", "Ni", "Hf", "Hf", "Hf", "Hf", "Ni", "Ni"], "cartesian_positions_angstrom": [[0.006, 3.594, -14.226], [-1.559, 0.904, -12.763], [-3.104, 3.579, -12.764], [0.006, 3.593, -11.892], [-1.527, 2.704, -10.263], [0.002, 5.352, -10.254], [1.531, 2.704, -10.258], [1.555, 0.898, -9.707], [-1.551, 0.897, -9.706], [0.001, 3.586, -9.576], [1.554, 0.897, -7.753], [-1.552, 0.897, -7.753], [0.0, 3.586, -7.699], [0.001, 0.013, -7.182], [-1.563, 2.683, -7.181], [1.565, 2.684, -7.182], [-1.557, 2.687, -5.26], [0.001, 0.006, -5.261], [1.559, 2.687, -5.261], [1.553, 0.896, -4.687], [-1.553, 0.896, -4.687], [0.0, 3.586, -4.7], [1.553, 0.897, -2.781], [-1.553, 0.897, -2.781], [0.0, 3.586, -2.781], [-1.553, 2.69, -2.193], [0.0, 0.0, -2.193], [1.553, 2.69, -2.193], [-1.553, 2.69, -0.294], [0.0, 0.0, -0.294], [1.553, 2.69, -0.294], [1.553, 0.897, 0.294], [-1.553, 0.897, 0.294], [0.0, 3.586, 0.294], [1.553, 0.897, 2.193], [-1.553, 0.897, 2.193], [0.0, 3.586, 2.193], [-1.553, 2.69, 2.781], [0.0, 0.0, 2.781], [1.553, 2.69, 2.781], [-1.553, 2.689, 4.664], [0.002, -0.0, 4.665], [1.554, 2.691, 4.665], [1.553, 0.898, 5.289], [-1.551, 0.895, 5.289], [-0.002, 3.585, 5.289], [-1.55, 0.895, 7.16], [1.553, 0.902, 7.16], [-0.006, 3.584, 7.16], [1.552, 2.702, 7.797], [-1.565, 2.683, 7.798], [-4.648, 2.683, 7.796], [1.558, 2.748, 9.658], [-1.604, 2.662, 9.661], [-4.607, 2.665, 9.657], [3.165, 3.552, 10.349], [1.551, 0.966, 10.348], [-0.055, 3.555, 10.348], [-1.512, 4.459, 12.045], [0.003, 1.832, 12.042], [-3.066, 1.818, 13.315], [-0.73, 0.45, 14.054], [1.583, 1.819, 14.053], [-0.744, 3.15, 14.769], [2.366, 3.187, 16.264], [-3.808, 3.121, 16.266], [-0.73, 3.152, 17.763], [1.6, 1.809, 18.512], [-0.724, 0.454, 18.51]]}, "structure_relaxed_in_r2scan": {"lattice_angstrom": [[4.659, 2.69, 0.0], [-4.659, 2.69, 0.0], [1.597, 0.926, 33.454]], "species": ["Hf", "Hf", "Hf", "Ni", "Al", "Al", "Al", "N", "N", "N", "Al", "Al", "Al", "N", "N", "N", "Al", "Al", "Al", "N", "N", "N", "Al", "Al", "Al", "N", "N", "N", "Al", "Al", "Al", "N", "N", "N", "Al", "Al", "Al", "N", "N", "N", "Al", "Al", "Al", "N", "N", "N", "Al", "Al", "Al", "N", "N", "N", "Al", "Al", "Al", "N", "N", "N", "Hf", "Hf", "Hf", "Ni", "Ni", "Hf", "Hf", "Hf", "Hf", "Ni", "Ni"], "cartesian_positions_angstrom": [[-0.006, 3.576, -14.274], [-1.577, 0.895, -12.829], [-3.109, 3.568, -12.834], [0.002, 3.595, -11.92], [-1.548, 2.694, -10.289], [0.001, 5.379, -10.29], [1.552, 2.691, -10.292], [1.553, 0.897, -9.682], [-1.553, 0.897, -9.684], [0.002, 3.588, -9.62], [1.553, 0.897, -7.775], [-1.553, 0.896, -7.776], [0.0, 3.587, -7.751], [0.0, 0.006, -7.171], [-1.558, 2.687, -7.171], [1.558, 2.688, -7.17], [-1.555, 2.689, -5.274], [-0.0, 0.003, -5.274], [1.556, 2.688, -5.274], [1.553, 0.896, -4.676], [-1.553, 0.898, -4.675], [0.001, 3.586, -4.681], [1.553, 0.897, -2.781], [-1.553, 0.897, -2.781], [0.0, 3.586, -2.781], [-1.553, 2.69, -2.193], [0.0, 0.0, -2.193], [1.553, 2.69, -2.193], [-1.553, 2.69, -0.294], [0.0, 0.0, -0.294], [1.553, 2.69, -0.294], [1.553, 0.897, 0.294], [-1.553, 0.897, 0.294], [0.0, 3.586, 0.294], [1.553, 0.897, 2.193], [-1.553, 0.897, 2.193], [0.0, 3.586, 2.193], [-1.553, 2.69, 2.781], [0.0, 0.0, 2.781], [1.553, 2.69, 2.781], [-1.553, 2.689, 4.677], [0.001, -0.001, 4.678], [1.553, 2.69, 4.678], [1.553, 0.898, 5.275], [-1.551, 0.896, 5.275], [-0.002, 3.585, 5.274], [-1.548, 0.894, 7.171], [1.554, 0.901, 7.171], [-0.005, 3.583, 7.17], [1.553, 2.702, 7.761], [-1.562, 2.684, 7.766], [-4.648, 2.683, 7.762], [1.558, 2.747, 9.653], [-1.61, 2.656, 9.662], [-4.607, 2.664, 9.654], [3.167, 3.546, 10.286], [1.549, 0.969, 10.286], [-0.057, 3.552, 10.291], [-1.517, 4.453, 12.026], [-0.006, 1.836, 12.024], [-3.083, 1.802, 13.453], [-0.735, 0.46, 14.011], [1.587, 1.815, 14.012], [-0.75, 3.145, 14.784], [2.37, 3.188, 16.256], [-3.81, 3.131, 16.257], [-0.742, 3.158, 17.778], [1.592, 1.821, 18.495], [-0.734, 0.47, 18.5]]}}, {"contact_face": "(100)", "contact_strains_percent": [2.8, -2.5], "area_angstrom2": 33.4, "formula": "Al36Hf20N36Ni8", "electron_barrier_eV": 0.57, "hole_barrier_eV": 5.04, "interface_energy_J_per_m2": 1.65, "rough_electron_barrier_at_the_opposite_face_eV": 2.93, "k_mesh": [6, 4, 1], "largest_force_eV_per_angstrom": 0.09, "relaxation_settled": true, "thickest_mixed_layer_angstrom": 0.0, "contact_atoms": 28, "contact_atoms_over_3.6_angstrom_from_the_semiconductors": 20, "structure_from_the_learned_potential": {"lattice_angstrom": [[4.659, 2.69, 0.0], [-3.106, 5.38, 0.0], [-0.023, 3.553, 37.765]], "species": ["Hf", "Hf", "Ni", "Ni", "Hf", "Hf", "Hf", "Hf", "Al", "Al", "Al", "Al", "N", "N", "N", "N", "Al", "Al", "Al", "Al", "N", "N", "N", "N", "Al", "Al", "Al", "Al", "N", "N", "N", "N", "Al", "Al", "Al", "Al", "N", "N", "N", "N", "Al", "Al", "Al", "Al", "N", "N", "N", "N", "Al", "Al", "Al", "Al", "N", "N", "N", "N", "Al", "Al", "Al", "Al", "N", "N", "N", "N", "Al", "Al", "Al", "Al", "N", "N", "N", "N", "Al", "Al", "Al", "Al", "N", "N", "N", "N", "Hf", "Hf", "Hf", "Hf", "Ni", "Ni", "Hf", "Hf", "Hf", "Hf", "Ni", "Ni", "Hf", "Hf", "Hf", "Hf", "Ni", "Ni", "Hf", "Hf"], "cartesian_positions_angstrom": [[-0.732, 4.728, -15.361], [3.723, 2.393, -15.355], [-0.809, 2.219, -14.435], [1.513, 3.583, -14.435], [1.455, 1.011, -12.996], [1.608, 6.138, -12.996], [3.107, 3.521, -12.406], [-0.052, 3.616, -12.406], [0.011, 5.498, -10.291], [-2.998, 5.329, -10.286], [3.032, 5.388, -10.204], [1.524, 2.622, -10.2], [-0.021, 3.624, -9.754], [3.128, 3.549, -9.752], [1.543, 6.289, -9.58], [-1.546, 6.26, -9.579], [-0.004, 3.606, -7.777], [3.121, 3.574, -7.776], [1.544, 6.28, -7.696], [-1.553, 6.266, -7.694], [-1.54, 2.679, -7.207], [1.551, 2.706, -7.208], [4.65, 2.693, -7.154], [-0.0, 5.369, -7.154], [3.114, 5.374, -5.271], [0.001, 5.373, -5.248], [-0.004, 0.003, -5.248], [1.553, 2.698, -5.271], [1.559, 6.273, -4.693], [1.554, 0.902, -4.694], [3.102, 3.587, -4.688], [-0.001, 3.581, -4.688], [1.553, 6.276, -2.781], [1.553, 0.897, -2.781], [3.106, 3.586, -2.781], [0.0, 3.586, -2.781], [3.106, 5.38, -2.193], [0.0, 5.38, -2.193], [0.0, 0.0, -2.193], [1.553, 2.69, -2.193], [3.106, 5.38, -0.294], [0.0, 5.38, -0.294], [0.0, 0.0, -0.294], [1.553, 2.69, -0.294], [1.553, 6.276, 0.294], [1.553, 0.897, 0.294], [3.106, 3.586, 0.294], [0.0, 3.586, 0.294], [1.553, 6.276, 2.193], [1.553, 0.897, 2.193], [3.106, 3.586, 2.193], [0.0, 3.586, 2.193], [3.106, 5.38, 2.781], [0.0, 5.38, 2.781], [0.0, 0.0, 2.781], [1.553, 2.69, 2.781], [3.107, 5.38, 4.662], [0.0, 5.38, 4.66], [0.001, -0.001, 4.66], [1.555, 2.69, 4.662], [1.552, 6.275, 5.294], [1.552, 0.896, 5.294], [3.107, 3.587, 5.295], [0.001, 3.587, 5.295], [1.548, 6.276, 7.157], [-1.556, 6.274, 7.157], [3.11, 3.587, 7.159], [0.002, 3.591, 7.159], [-1.552, 2.694, 7.799], [1.557, 2.688, 7.799], [-0.005, 5.383, 7.812], [1.554, 8.064, 7.812], [-1.547, 2.729, 9.644], [1.59, 2.678, 9.644], [-0.034, 5.403, 9.67], [1.555, 8.029, 9.671], [3.122, 3.598, 10.344], [0.017, 3.596, 10.343], [1.534, 0.894, 10.367], [1.54, 6.262, 10.367], [0.035, 1.757, 11.959], [1.54, 4.528, 11.96], [-1.476, 4.395, 12.4], [3.072, 1.903, 12.409], [0.733, 3.116, 13.916], [3.068, 4.459, 13.916], [0.593, 0.545, 14.755], [0.769, 5.616, 14.761], [2.407, 2.837, 15.906], [-0.993, 3.349, 15.918], [-0.857, 5.781, 16.957], [1.473, 7.121, 16.959], [1.336, 4.67, 18.066], [0.059, 1.498, 18.07], [-1.497, 4.193, 19.149], [2.892, 1.973, 19.155], [3.027, 4.428, 20.234], [0.696, 3.085, 20.234], [0.561, 0.643, 21.289], [0.845, 5.526, 21.297]]}, "structure_relaxed_in_r2scan": {"lattice_angstrom": [[4.659, 2.69, 0.0], [-3.106, 5.38, 0.0], [-0.026, 3.557, 37.761]], "species": ["Hf", "Hf", "Ni", "Ni", "Hf", "Hf", "Hf", "Hf", "Al", "Al", "Al", "Al", "N", "N", "N", "N", "Al", "Al", "Al", "Al", "N", "N", "N", "N", "Al", "Al", "Al", "Al", "N", "N", "N", "N", "Al", "Al", "Al", "Al", "N", "N", "N", "N", "Al", "Al", "Al", "Al", "N", "N", "N", "N", "Al", "Al", "Al", "Al", "N", "N", "N", "N", "Al", "Al", "Al", "Al", "N", "N", "N", "N", "Al", "Al", "Al", "Al", "N", "N", "N", "N", "Al", "Al", "Al", "Al", "N", "N", "N", "N", "Hf", "Hf", "Hf", "Hf", "Ni", "Ni", "Hf", "Hf", "Hf", "Hf", "Ni", "Ni", "Hf", "Hf", "Hf", "Hf", "Ni", "Ni", "Hf", "Hf"], "cartesian_positions_angstrom": [[-0.708, 4.744, -15.375], [3.751, 2.4, -15.374], [-0.8, 2.227, -14.477], [1.526, 3.582, -14.477], [1.459, 1.019, -13.05], [1.613, 6.138, -13.05], [3.111, 3.526, -12.464], [-0.05, 3.621, -12.464], [0.017, 5.494, -10.325], [-2.999, 5.337, -10.325], [3.02, 5.391, -10.277], [1.519, 2.61, -10.277], [-0.025, 3.614, -9.76], [3.117, 3.552, -9.76], [1.545, 6.294, -9.584], [-1.541, 6.261, -9.584], [-0.004, 3.599, -7.822], [3.115, 3.577, -7.822], [1.546, 6.279, -7.73], [-1.554, 6.269, -7.73], [-1.539, 2.68, -7.193], [1.552, 2.707, -7.193], [4.646, 2.696, -7.149], [-0.002, 5.366, -7.149], [3.113, 5.374, -5.289], [-0.001, 5.372, -5.266], [-0.007, 0.003, -5.266], [1.552, 2.699, -5.289], [1.557, 6.273, -4.676], [1.552, 0.902, -4.676], [3.1, 3.588, -4.67], [-0.002, 3.581, -4.67], [1.553, 6.276, -2.781], [1.553, 0.897, -2.781], [3.106, 3.586, -2.781], [0.0, 3.586, -2.781], [3.106, 5.38, -2.193], [0.0, 5.38, -2.193], [0.0, 0.0, -2.193], [1.553, 2.69, -2.193], [3.106, 5.38, -0.294], [0.0, 5.38, -0.294], [0.0, 0.0, -0.294], [1.553, 2.69, -0.294], [1.553, 6.276, 0.294], [1.553, 0.897, 0.294], [3.106, 3.586, 0.294], [0.0, 3.586, 0.294], [1.553, 6.276, 2.193], [1.553, 0.897, 2.193], [3.106, 3.586, 2.193], [0.0, 3.586, 2.193], [3.106, 5.38, 2.781], [0.0, 5.38, 2.781], [0.0, 0.0, 2.781], [1.553, 2.69, 2.781], [3.105, 5.379, 4.675], [-0.001, 5.379, 4.673], [-0.001, -0.001, 4.673], [1.552, 2.69, 4.675], [1.55, 6.275, 5.28], [1.551, 0.895, 5.28], [3.106, 3.585, 5.283], [-0.001, 3.587, 5.282], [1.547, 6.274, 7.172], [-1.558, 6.272, 7.172], [3.11, 3.585, 7.177], [0.001, 3.59, 7.177], [-1.554, 2.693, 7.767], [1.555, 2.687, 7.768], [-0.006, 5.383, 7.781], [1.553, 8.063, 7.781], [-1.551, 2.721, 9.651], [1.581, 2.675, 9.652], [-0.037, 5.397, 9.677], [1.548, 8.028, 9.677], [3.115, 3.596, 10.281], [0.013, 3.59, 10.281], [1.532, 0.892, 10.31], [1.54, 6.259, 10.31], [0.004, 1.762, 11.945], [1.529, 4.502, 11.945], [-1.51, 4.379, 12.367], [3.036, 1.883, 12.376], [0.718, 3.134, 13.907], [3.074, 4.437, 13.907], [0.64, 0.573, 14.75], [0.817, 5.644, 14.752], [2.438, 2.842, 15.888], [-0.976, 3.373, 15.895], [-0.832, 5.797, 16.944], [1.501, 7.134, 16.944], [1.351, 4.683, 18.04], [0.078, 1.507, 18.042], [-1.474, 4.195, 19.116], [2.903, 1.993, 19.12], [3.044, 4.438, 20.203], [0.712, 3.095, 20.203], [0.567, 0.673, 21.263], [0.874, 5.519, 21.267]]}}], "notes_on_the_results": {"notes": ["the search could add or remove atoms at the chemical potentials given, as if from a reservoir, and the interface energy includes what that gained; had the two crystals been their only source, with pure elements left over, the same cells would give 1.66 J/m², or less if those elements reacted in turn"]}, "run_times": ["structure search with the learned potential PET-MAD, 3 runs (69 to 143 atoms): 349 to 480 s each on 16 vCPUs (AMD EPYC, Intel Xeon).", "r²SCAN relaxation in our DFT code, 2 runs (69 to 100 atoms): 123 to 190 s each on 16 vCPUs (AMD EPYC, Intel Xeon).", "r²SCAN single point in our DFT code (69 atoms): 362 s on 16 vCPUs (AMD EPYC).", "r²SCAN single point in our DFT code (100 atoms): 107 s on 16 vCPUs (AMD EPYC)."]}